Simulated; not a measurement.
{"material": "amorphous Si₆₆Zr₁₉La₁₅ oxynitride with 59% N", "nominal_atomic_percent": {"La": 6.03, "N": 35.27, "O": 24.51, "Si": 26.54, "Zr": 7.64}, "how_its_cells_were_made": "The learned potential PET-MAD-S 1.6 cooled 6 melts of about 100 atoms (starting temperature 3700 to 4000 K) at 81 to 89 K/ps, with its pressure corrected to DFT's, to 45% of their starting temperature, and then to 300 K in a few ps. VASP, in r²SCAN+rVV10 without spin, then relaxed each glass's atoms and volume at 0 K. Springs kept the hot anions from pairing. So fast a quench leaves more disorder than a real glass has, and the composition may really crystallise or unmix.", "cell": "Number 2 of 6. One cell's values scatter about the glass's.", "atoms_in_the_cell": {"La": 6, "N": 36, "O": 25, "Si": 27, "Zr": 8}, "structure": {"method": "A learned potential's quench, last relaxed in r²SCAN+rVV10 by our DFT code.", "cubic_cell_side_angstrom": 10.87, "positions_angstrom": {"La": [[5.1, 6.64, 6.52], [5.84, 2.71, 8.04], [2.13, 3.69, 2.76], [9.82, 5.24, 9.65], [4.06, 0.28, 3.5], [8.9, 9.54, 10.5]], "N": [[10.68, 3.82, 4.32], [6.1, 5.14, 8.0], [7.27, 10.29, 1.3], [4.13, 4.7, 5.52], [9.81, 6.63, 5.05], [1.17, 10.85, 8.02], [3.45, 8.59, 1.47], [1.79, 6.53, 0.22], [7.2, 7.56, 0.44], [4.03, 0.87, 8.87], [2.53, 10.59, 5.45], [6.44, 0.8, 3.33], [0.79, 5.81, 2.83], [6.45, 0.42, 7.89], [4.8, 0.53, 1.13], [1.46, 1.46, 0.23], [0.05, 1.0, 5.38], [0.88, 4.22, 10.68], [3.61, 3.54, 0.8], [4.14, 9.29, 7.45], [0.16, 2.72, 7.37], [9.23, 0.79, 7.82], [1.45, 5.79, 5.52], [6.34, 2.83, 5.45], [9.75, 6.55, 0.72], [5.26, 9.33, 9.71], [1.64, 0.92, 3.05], [10.52, 10.51, 1.24], [2.37, 8.87, 9.76], [1.69, 8.23, 7.13], [2.49, 5.38, 7.76], [5.59, 8.65, 3.09], [7.87, 0.25, 5.47], [8.79, 4.1, 1.95], [8.77, 2.06, 3.97], [8.42, 3.67, 7.82]], "O": [[7.7, 8.13, 5.11], [3.95, 5.57, 2.6], [2.94, 3.04, 9.06], [8.24, 6.48, 8.09], [1.95, 3.15, 5.72], [0.74, 9.38, 3.75], [7.35, 4.63, 10.57], [9.87, 2.51, 9.85], [9.07, 8.46, 2.32], [10.22, 9.69, 6.3], [4.39, 6.97, 8.89], [7.79, 6.45, 3.03], [8.06, 9.19, 7.72], [4.11, 2.15, 6.44], [6.09, 4.26, 1.97], [3.49, 8.07, 5.08], [10.77, 6.41, 7.74], [7.41, 5.62, 5.7], [9.45, 10.33, 3.58], [10.53, 8.75, 8.91], [0.72, 8.26, 1.5], [7.07, 2.18, 0.79], [10.7, 2.4, 1.78], [4.04, 2.6, 3.79], [4.74, 5.68, 0.09]], "Si": [[9.35, 0.63, 4.67], [2.9, 9.13, 6.23], [0.7, 0.85, 1.64], [7.16, 1.71, 4.59], [6.43, 0.89, 1.58], [2.15, 8.17, 0.47], [7.66, 5.09, 7.3], [1.19, 9.2, 8.53], [1.37, 6.53, 7.09], [2.58, 4.68, 6.17], [0.31, 2.83, 5.69], [10.5, 9.37, 2.49], [1.24, 10.81, 4.4], [8.19, 6.64, 4.6], [0.3, 2.7, 0.0], [4.67, 4.71, 1.41], [7.85, 10.74, 7.21], [8.4, 7.05, 1.59], [4.7, 3.13, 5.18], [5.09, 10.49, 8.42], [0.16, 5.65, 4.39], [9.59, 3.2, 3.02], [9.55, 2.47, 8.17], [7.42, 3.78, 1.13], [0.46, 6.52, 1.35], [10.67, 0.2, 7.06], [3.92, 8.51, 9.02]], "Zr": [[7.38, 9.63, 3.49], [9.5, 7.92, 6.93], [2.7, 4.93, 9.97], [3.5, 1.64, 10.76], [5.55, 9.16, 0.89], [2.52, 1.66, 7.63], [3.89, 7.54, 3.14], [6.29, 6.26, 9.81]]}}, "density": {"method": "The volume that VASP's r²SCAN+rVV10 gave after the learned potential's quench.", "known_error": "It was 4% from the measured density (root mean square) in 45 oxide glasses and dense films.", "g_per_cm3": 4.17}, "thermal_conductivity": {"method": "Calculated by the harmonic theory of Allen and Feldman, in r²SCAN+rVV10 without spin, by our plane-wave PAW DFT code. That relaxed the cell's atoms again at its volume, to 0.003 eV/Å, and found its force constants by perturbation theory, at 500 eV and Γ. They were interpolated to 4×4×4 wavevectors, with the long-ranged forces of the Born charges. A mode's diffusivity sums its couplings to the others by the heat flux, and we gave that sum's delta function a Gaussian's standard deviation of 1.4 meV, which is four spacings of the lower half of the modes. The modes have Bose–Einstein statistics, and the structure is frozen at every temperature. Anharmonicity, the long free paths of sound waves, any electrons' heat and a film's interfaces are left out.", "known_error": "It usually reads low, and it failed its check on films. For about 55 bulk oxide glasses at room temperature, it gave a median 0.8 of the measured value, and 0.65 to 1.1 for eight in ten. About a quarter of those were measured as diffusivities, which we multiplied by our own heat capacities. For 19 oxide and nitride films the median was 0.8 too, but that range was 0.5 to 1.6, and it predicted the changes between one laboratory's films no better than assuming none. In–Zn and In–Ga–Zn oxides read 0.45 to 0.75, and no oxide of Hf or Zr could be checked. Other temperatures are nearly unchecked, and the cold values can be much lower still, as Si₃N₄'s was at 100 K.", "at_300_k_w_per_m_k": 0.854, "along_x_y_and_z_at_300_k_w_per_m_k": [0.845, 0.875, 0.844], "by_temperature_w_per_m_k": {"100 K": 0.371, "150 K": 0.55, "200 K": 0.683, "250 K": 0.781, "300 K": 0.854, "400 K": 0.953, "500 K": 1.01, "600 K": 1.05}}, "dielectric_response": {"method": "Perturbation theory in r²SCAN+rVV10 by our DFT code, on a shifted 2×2×2 mesh, with the ions' part from the harmonic modes at Γ. One soft mode can dominate that part in a cell.", "known_error": "These weren't themselves checked against measurements. In 356 oxide cells both constants were a median 2% above those of a method in VASP, whose static constant erred by about 25% against measured oxides. That one was 1.6 to 1.8 times too high for five of nine films with much La or Zr, and only 0.4 to 0.6 of the four highest measured constants, those of Nb₂O₅, SrTa₂O₆, LaLuO₃ and a bismuth borate.", "electronic_dielectric_constant": 4.44, "static_dielectric_constant": 16.7, "mean_born_charges_e": {"La": 4.1, "N": -2.67, "O": -2.27, "Si": 3.35, "Zr": 4.72}}, "run_times": ["r²SCAN+rVV10 relaxation, perturbation theory with a field and Allen–Feldman sums in our DFT code (102 atoms): 449 s on 16 vCPUs (AMD EPYC)."]}